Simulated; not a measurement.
{"formula": "Pd3CuAu12", "space_group": "P4/mmm", "property": "Bader charges", "method": {"name": "r²SCAN, with Bader's analysis of the density", "program": "our DFT code", "known_error": "In our tests on over 100 crystals, our DFT code's and VASP's mean charges of an element differed by 0.01 e in the median, and by about 0.3 e at most, in perchlorates, where our DFT code's match a calculation with all the electrons."}, "notes": ["Sites are numbered by element in the order of the structure's list, and are given only where an element's atoms differ by 0.05 e or more.", "A Bader charge is not an oxidation state: in a salt it's usually smaller, and in an alloy it also counts how the atoms share the space.", "Our own script averages the atoms' charges, and gives any maximum of the density on a bond between two like atoms of a non-metal or metalloid to those atoms.", "Electrons between the atoms, as in an electride, count as an atom's unless the density has a maximum there.", "The values leave out spin–orbit coupling."], "structure": {"cell": {"a": 4.061, "c": 16.161}, "sites": [["Pd", "1a", 0, 0, 0], ["Pd", "2g", 0, 0, 0.2524], ["Cu", "1b", 0, 0, 0.5], ["Au", "1c", 0.5, 0.5, 0], ["Au", "1d", 0.5, 0.5, 0.5], ["Au", "2h", 0.5, 0.5, 0.2525], ["Au", "4i", 0, 0.5, 0.1262], ["Au", "4i", 0, 0.5, 0.3788]], "relaxed_in": "r²SCAN", "starting_structure": "a calculated one from the Alexandria database"}, "values": {"mean_charges_e": {"Pd": 0.08, "Cu": 0.44, "Au": -0.06}, "charges_of_unlike_sites_e": {"Au1": -0.03, "Au2": -0.11, "Au3": -0.04, "Au4": -0.03, "Au5": -0.09}, "mean_basin_volumes_Å3": {"Pd": 15.3, "Cu": 11.4, "Au": 17.4}}, "ground_state": {"method": "r²SCAN", "program": "our DFT code", "energy_above_hull_meV_per_atom": 9, "magnetic_order": "none"}, "run_times": {"this_property": ["Our DFT code, r²SCAN single point with Bader charges (16 atoms, 768 k-points): 29 s on 16 vCPUs (AMD EPYC)."]}}